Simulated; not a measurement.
{"film": "amorphous In–Ga oxide (In:Ga = 3:1)", "defect": "one added H", "method": "Plane-wave PAW DFT in VASP 6.6.1, with the potentials In_d, Ga_d_GW, Zn, O and H, at 450 eV, in a periodic amorphous cell of about 72 metal atoms, made self-consistent at the one k-point (¼, ¼, ¼). Each run begins with a rough one in PBEsol, which in a charged cell gives a BRMIX warning, as it starts from neutral atoms. Every run is a single point at a structure that r²SCAN relaxed in our DFT code, in a cell that a learned potential had quenched. A defect's structure is a minimum from a search about one site. It needn't be the lowest there, nor its charge the stable one. The cell has one defect for about 100 O, and a uniform background cancels any charge. Its O are matched to the perfect film's by the least movement, which also names any vacant site, and a distance from the defect is from the nearest of that site and its H. r²SCAN and LAK are meta-GGAs, and HSE06 is a screened hybrid. A shift is a core electron's binding energy, as XPS sees it, less its element's mean in the perfect cell. An initial-state shift has no hole, and is that of the depth of r²SCAN's 1s level, for the metals too. A shift with the hole comes from the cost in total energy of taking an electron from one atom's O 1s, In 3d, Ga 2p or Zn 2p shell and out of the cell, while the valence electrons relax, without spin, and the atoms and the other core electrons are held. That cost less the 1s level's depth is set against its mean over eight O, or two atoms of that metal, drawn at random from the perfect cell, and the difference is added to the initial-state shift. A defect's cell is aligned with the perfect one on the levels of the half of the atoms that lie furthest from the defect. The atoms described are any hydroxyl's O, the nearest metal to any H on metal and, where electrons are trapped, the nearby metal or pair of metals whose spheres gain most s electrons in r²SCAN. Beside an H, those must also match the metals that hold the electrons in our DFT code. If that leaves no O or no metal, the most changed one is added, which is that within 4 Å whose 1s level the defect moves most, up or down. In, Ga and Zn count as bonded to O within 2.65, 2.35 and 2.5 Å, and to H within 2.45, 2.2 and 2.25, and H to O within 1.3.", "film's_making": "The film is modelled by 8 cubic, periodic and stoichiometric cells of 180 atoms, with no surface and no hydrogen of their own. A learned potential cooled each from a melt, at 10 K/ps from 1,900 to 700 K, at no pressure. r²SCAN relaxed the cells to zero pressure, though a cube keeps a shear stress of about 1 GPa, and aged them: it put a vacancy (neutral, and +2) or a proton at each O, or a hydride beside each metal atom, relaxed, undid that and relaxed again, and kept any form that was over 0.04 eV lower with no O–O or metal–metal bond. A wider search can still find lower ones. A sputtered or ALD film isn't made so, and its structure may differ.", "known_errors": "An initial-state shift can have the wrong sign beside a defect: in our first 450 or so defects, r²SCAN's hole added 0.4 to 1.0 eV at a hydroxyl, and took 0.3 to 1.0 eV from a metal with trapped electrons, 0.2 ± 0.1 from a hydride's metal and 0.1 ± 0.2 from an O beside a vacancy. Beside a charged defect that was alone, with no free carriers, the shifts would be roughly 0.2 eV higher for each positive charge and lower for each negative one, which can be 100% of them, and that isn't added. The few drawn atoms leave the zero of the shifts with a hole unsure by about 0.04 eV, or 8% of a shift of 0.5 eV. In five defects' cells, a cutoff of 600 eV or four k-points moved r²SCAN's shifts by at most 0.01 eV, or 2% of their mean size. Between gases, such shifts were within about 5% of those of PySCF with all electrons, though each metal had only two or three gases. No larger cell was tried, and no second code has repeated a film.", "lab_check": "Against hydroxyls' measured O 1s shifts in eight crystalline hydroxides and oxyhydroxides, r²SCAN's were 14% (0.16 eV) off on average, mostly too small, which passes our bar of 25%. LAK's and HSE06's were 12% off. In amorphous InGaZnO₄, ZnGa₂O₄ and ZnAl₂O₄, seven separations of O 1s from a metal's line, less the same in that metal's own oxide, were 92% (0.23 eV) off in r²SCAN, which misses that bar, though the sources themselves scatter by 0.1 to 0.3 eV. The shifts of metal–metal bonds in GaSe and InSe had the right sign and were 33% too small, but are too few for a test. No shift at a vacancy or a hydride was checked.", "series": "XPS shifts: added H atoms in amorphous In–Ga oxide (In:Ga = 3:1)", "cell": {"name": "cell 8, site 91", "atoms_with_no_defect": "In54 Ga18 O108", "side_Å": 13.25, "film's_density_g/cm³": 6.51}, "charge": "+1", "hydrogen_is": "a hydroxyl", "atoms_within_4_Å_of_the_defect_or_described_below,_by_their_numbers_in_this_cell,_xyz_in_Å": "H 180: 0.00 0.00 0.00; O 135: -0.46 0.37 0.81; O 140: 0.72 -0.64 -1.43; Ga 61: -2.38 -0.09 0.26; In 44: 0.52 -0.68 2.47; In 26: 1.63 1.19 -1.84; O 173: -2.14 -1.54 -0.88; O 145: -0.63 -2.32 1.46; O 177: 1.32 2.55 -0.27; O 96: -2.33 1.69 -0.35; In 0: -0.69 2.80 0.36; In 29: 1.76 -2.45 -0.64; O 91: 2.15 -1.75 1.36; In 6: -0.85 -1.69 -2.55; O 103: 0.01 1.98 -3.04; O 87: 2.29 0.51 2.83; O 115: -3.12 -0.30 1.97; O 172: -0.02 -3.42 -1.46; In 27: -1.44 -3.51 0.00; O 179: -0.72 0.46 3.84; O 167: 3.69 1.37 0.24; O 80: 3.58 -1.46 -1.02", "atoms": [{"line": "O 1s of atom 135", "is": "a hydroxyl's O", "neighbours_(and_how_many_O_each_metal_has)": "Ga at 2.05 Å (5 O), In at 2.20 Å (6 O), In at 2.47 Å (5 O); H at 1.000 Å", "from_the_defect_Å": 1.0, "in_the_perfect_film": "Ga at 1.94 Å (5 O), In at 2.17 Å (6 O), In at 2.26 Å (5 O), In at 2.26 Å (5 O)", "moved_from_there_Å": 0.68, "initial-state_shift_in_r²SCAN_eV": 0.61, "of_which_the_change_from_the_perfect_film_eV": 0.79, "shift_with_the_hole_eV": {"r²SCAN": 1.21, "LAK": 1.33, "HSE06": 1.2}}, {"line": "In 3d of atom 0", "is": "the most changed metal within 4 Å", "neighbours": "O at 2.05, 2.11, 2.11, 2.12 and 2.47 Å; nearest metal Ga at 3.35 Å", "from_the_defect_Å": 2.91, "in_the_perfect_film": "O at 2.07, 2.14, 2.14, 2.14 and 2.26 Å; nearest metal Ga at 3.24 Å", "moved_from_there_Å": 0.09, "initial-state_shift_in_r²SCAN_eV": 0.11, "of_which_the_change_from_the_perfect_film_eV": 0.22, "shift_with_the_hole_eV": {"r²SCAN": 0.17, "LAK": 0.14, "HSE06": 0.19}}], "other_atoms_within_4_Å": {"columns": "the atom (and its neighbours), its distance from the defect in Å, its initial-state shift in r²SCAN, and the change in that from the perfect film, in eV", "rows": ["O 140 (In3) 1.73 -0.01 0.29", "Ga 61 (5 O) 2.40 0.01 0.10", "In 44 (6 O) 2.61 -0.03 0.01", "In 26 (4 O) 2.73 0.37 0.16", "O 173 (In3Ga) 2.78 0.16 0.05", "O 145 (In3) 2.81 -0.48 -0.02", "O 177 (In2Ga) 2.89 0.13 0.01", "O 96 (In2Ga) 2.90 0.03 0.27", "In 29 (6 O) 3.09 -0.18 0.07", "O 91 (In3Ga) 3.09 0.38 0.02", "In 6 (6 O) 3.17 -0.22 0.13", "O 103 (In2Ga) 3.63 0.48 0.06", "O 87 (In3) 3.68 -0.35 0.04", "O 115 (InGa2, was In2Ga2) 3.70 0.03 0.14", "O 172 (In3Ga) 3.72 -0.15 0.06", "In 27 (5 O) 3.79 -0.36 0.01", "O 179 (In4) 3.93 -0.02 0.16", "O 167 (In2Ga) 3.94 -0.05 0.06", "O 80 (In2Ga) 4.00 -0.32 -0.01"]}, "initial-state_shifts_in_r²SCAN_of_the_cell's_107_O_other_than_a_hydroxyl's": {"mean_change_from_the_perfect_film_of_the_13_within_4_Å_eV": 0.09, "greatest_eV": {"here": 0.67, "at_the_same_sites_in_the_perfect_film": 0.66}, "number_over_+0.8_eV": {"here": 0, "at_the_same_sites_in_the_perfect_film": 0}}, "rough_addition_to_the_shifts_beside_the_defect_if_it_were_alone,_with_no_background_or_free_carriers,_as_a_point_charge_in_the_film's_calculated_static_permittivity_eV": 0.17, "mean_seconds_for_one_hole_on_16_vCPUs,_with_the_last_two_starting_from_r²SCAN's_orbitals": {"the start in PBEsol": 300, "r²SCAN": 423, "LAK": 612, "HSE06": 2748}, "run_times": ["r²SCAN ground state, with core levels and field gradients, in VASP, 2 runs (180 to 181 atoms): 496 to 670 s each on 16 vCPUs (AMD EPYC, Intel Xeon).", "single points with a core hole in r²SCAN, then LAK, then HSE06, in VASP, 2 runs (181 atoms): 3,520 to 4,650 s each on 16 vCPUs (AMD EPYC, Intel Xeon).", "LAK ground state, with core levels and field gradients, in VASP (181 atoms): 909 s on 16 vCPUs (AMD EPYC).", "HSE06 ground state, with core levels and field gradients, in VASP (181 atoms): 2,307 s on 16 vCPUs (AMD EPYC)."]}